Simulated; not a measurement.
{"formula": "Sr2As2O7", "space_group": "C2/m", "property": "orbital make-up of the electronic states", "method": {"name": "r²SCAN, with Löwdin's projections of the states", "program": "our DFT code", "known_error": "In our tests on 61 crystals, our DFT code and VASP agreed within 0.05 eV on a centre and 1 point on a share nine times in ten, but another choice of orbitals often changes a share by 10 to 60% of itself, and typically moves a centre by 0.1 eV, or by 0.3 for an early metal's d and 0.7 for a metal's p."}, "notes": ["Our DFT code projects the states on free atoms' orbitals, made orthogonal by Löwdin's method, and our own script averages over energy, so counts and shares are approximate.", "A shell's centre is the mean energy of the middle 80% of its filled states, over all its element's atoms, and its marks are the means around their 10% and 90% points. Its count includes its share of the bonds, so a formally empty shell has one too.", "What a shell has below the lowest energy that is counted, as in the 2s bands of N, O and F, is left out, so its count can be short.", "Energies are from the valence-band top, and states are counted down to −12 eV, or −17 for As 4s. A shell may have gaps between its marks, so its centre is a mean and needn't be a level. Weight in a distant band can pull a mark far out, and the centre too.", "The shares of the highest filled and the lowest empty state are means over any states that are degenerate with them. Those within 0.3 eV can differ, since a flatter band nearby can outweigh that state.", "The empty d shell of Sr is projected on for the shares, and not for the counts.", "The d shell of Sr is wide enough to take in part of the neighbours' states, so its weight in the filled states can be too high.", "The remaining notes are on the crystal's structure and ground state.", "The gap in r²SCAN is typically 20 to 30% too narrow, by our tests."], "caution": "Some of these results are doubtful; see the notes after them.", "structure": {"cell": {"a": 7.384, "b": 9.842, "c": 5, "beta": 100.58}, "sites": [["Sr", "4g", 0, 0.3047, 0], ["As", "4i", 0.2199, 0, 0.4143], ["O", "2c", 0, 0, 0.5], ["O", "4i", 0.367, 0, 0.7099], ["O", "8j", 0.2317, 0.1417, 0.2342]], "relaxed_in": "r²SCAN", "starting_structure": "a calculated one, made by putting other elements into a structure from the Materials Project or the Crystallography Open Database and relaxing it with the learned potential PET-OMat"}, "values": {"filled_shells": {"As 4s": {"electrons_per_atom": 0.5, "centre_eV": -7.95, "lower_mark_eV": -9.9, "upper_mark_eV": -6.1}, "As 4p": {"electrons_per_atom": 1.2, "centre_eV": -4.1, "lower_mark_eV": -6.8, "upper_mark_eV": -2.1}, "O 2p": {"electrons_per_atom": 5.1, "centre_eV": -1.76, "lower_mark_eV": -5.0, "upper_mark_eV": -0.3}}, "shares_within_0.3_eV_of_the_valence_band_top_percent": {"O 2p": 97, "Sr 4d": 2, "the rest": 1}, "shares_within_0.3_eV_of_the_conduction_band_bottom_percent": {"As 4s": 20, "O 2p": 19, "As 4p": 3, "Sr 4d": 1, "the rest": 57}, "shares_of_the_highest_filled_state_percent": {"O 2p": 99, "the rest": 1}, "shares_of_the_lowest_empty_state_percent": {"As 4s": 19, "O 2p": 16, "As 4p": 2, "the rest": 62}}, "ground_state": {"method": "r²SCAN", "program": "our DFT code", "energy_above_hull_meV_per_atom": 38, "magnetic_order": "none"}, "notes_on_the_results": {"notes": ["The rest of the states lies in shells that aren't named, such as most elements' outer s, or in no orbital, as between the atoms. At the conduction-band bottom it is so large that the named shells are a poor description. Most metals' empty p shells aren't projected on, so their neighbours' counts and shares take in part of that weight."]}, "run_times": {"this_property": ["Our DFT code, r²SCAN single point with density of states, 2 runs (11 atoms, 5×5×5 k-mesh, 1,100-point k-mesh for the density of states): 19 to 20 s each on 16 vCPUs (AMD EPYC).", "Of these, the runs added for the analysis of the shells (methods run: r²SCAN) used 5.1 vCPU-minutes.", "Of these, the runs added for the analysis of the band edges (methods run: r²SCAN) used 5.3 vCPU-minutes.", "A calculation may also rest on runs that weren't added for it."]}}